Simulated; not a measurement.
{"formula": "ZrHSeI", "space_group": "R3m", "property": "spin–orbit splittings at the band edges", "method": {"name": "r²SCAN with spin–orbit coupling", "program": "dft", "known_error": "In our tests on 11 semiconductors with no atom heavier than tellurium, r²SCAN's split-off energies were typically 5% under the measured ones (in Carrier and Wei, arXiv:cond-mat/0403409), while its gaps are usually too narrow, and its spin splittings have had only one test against measurement (Sakano et al., arXiv:1205.3005)."}, "notes": ["The bands, and so the gap, were made self-consistent with spin–orbit coupling, with no atom moved.", "Coordinates of k are in the reciprocal axes of the conventional cell.", "The remaining notes are on the crystal's structure and ground state.", "The gap in r²SCAN+rVV10 is typically 20 to 30% too narrow, by our tests."], "structure": {"cell": {"a": 3.689, "c": 21.214}, "sites": [["Zr", "3a", 0, 0, 0], ["H", "3a", 0, 0, 0.3394], ["Se", "3a", 0, 0, 0.5874], ["I", "3a", 0, 0, 0.7667]], "relaxed_in": "r²SCAN+rVV10", "starting_structure": "a calculated one from the Alexandria database"}, "values": {"r²SCAN_gap_without_the_coupling_eV": 1.83, "r²SCAN_gap_with_the_coupling_eV": 1.74, "valence_top_at": "near k = (0.08, 0, 1.33)", "conduction_bottom_at": "near k = (0.14, 0.14, 0)", "valence_spin_splitting_meV": 120, "conduction_spin_splitting_meV": 23}, "ground_state": {"method": "r²SCAN+rVV10", "program": "dft", "energy_above_hull_meV_per_atom": 0, "magnetic_order": "none"}, "notes_on_the_results": {"notes": ["Without the coupling, neither edge is a threefold level that lies clear of the other bands, so no split-off energy is given.", "Spins at the valence edge: the band's two branches lie 119 meV apart. The edge lies 0.171 Å⁻¹ from the zone-boundary point k = (0, 0, 1.5), where time reversal makes them meet, and 121 meV higher than the band there. That is more than the splitting, so the edge has been moved by something else, and no linear coefficient describes it. Close to that point the band's branches part by 2αk, with α of 0.41 eV Å across [0 0 1] and next to nothing along it, which doesn't count as the edge's.", "Spins at the conduction edge: the band's two branches lie 23 meV apart. The edge is a valley away from the k-points at which time reversal makes them meet, so it has no linear coefficient. Of such points the band comes nearest to the edge at the zone-boundary point k = (0, 0, 1.5), 352 meV higher, near which its branches part by 2αk, with α of 0.30 eV Å across [0 0 1] and next to nothing along it."]}, "run_times": {"this_property": ["r²SCAN single point, 2 runs (4 atoms): 3 s (108 k-points) and 4 s (500 k-points) on 4 vCPUs (AMD EPYC).", "r²SCAN single point with band energies, 3 runs (4 atoms, 108 k-points): from 4 s (bands at 34 k-points) to 14 s (bands at 96 k-points) on 4 vCPUs (AMD EPYC), summing to 24 s.", "r²SCAN+SOC single point with band energies (4 atoms, 108 k-points, with a search for the band edges over many further k-points): 8 s on 4 vCPUs (AMD EPYC).", "Together these used 2.6 vCPU-minutes."]}}